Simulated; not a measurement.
{"formula": "Sc2Ni3Pt3", "space_group": "Pmmm", "property": "magnetocrystalline anisotropy and orbital moments", "method": {"name": "r²SCAN with spin–orbit coupling, in the projected form, by second variation, summed by tetrahedra", "program": "dft", "known_error": "On 20 ferromagnetic metals in our tests, given their measured structures and orders, it had the measured easy direction for 16 and the anisotropy constant within a factor of two for 10, but another order can reverse its sign. r²SCAN has no unique form for spins that can tilt. On 60 random magnets with small cells, in the DFT code but with smearing, older PAW data and coarser k-meshes, the spin–orbit part in its multicollinear form, which we trust less, differed from the projected form's by a median of 21%, and had the other sign for 6. In the projected form, second variation came within 10% of self-consistent runs for 56 of the 58 of those that had both."}, "notes": ["With so heavy an element, second variation can be a third off a self-consistent result.", "The anisotropy is for 0 K, and includes the dipolar energy. We haven't tested the orbital moments against measurements.", "An element's sites are numbered as they come in the structure.", "The remaining notes are on the crystal's structure and ground state.", "r²SCAN can give a metal moments that are too large, or that the real one lacks, and can choose the wrong order."], "values": {"anisotropy_constant_MJ_per_m3": 0.074, "anisotropy_energy_meV_per_magnetic_atom": 0.017, "easy_axis": "c", "hard_axis": "a", "direction_is_clear_of_the_k_point_error": true, "spin_magnetisation_T": 0.13, "orbital_moments_μB": {"spins along c": {"Ni1": 0.003, "Ni2": 0.026, "Pt1": 0.027, "Pt2": 0.042, "Pt3": 0.018}, "spins along b": {"Ni1": 0.024, "Ni2": 0.006, "Pt1": 0.023, "Pt2": 0.043, "Pt3": 0.03}}}, "structure": {"cell": {"a": 3.869, "b": 3.881, "c": 7.576}, "sites": [["Sc", "2q", 0, 0, 0.2457], ["Ni", "1b", 0.5, 0, 0], ["Ni", "2t", 0.5, 0.5, 0.244], ["Pt", "1d", 0.5, 0, 0.5], ["Pt", "1e", 0, 0.5, 0], ["Pt", "1g", 0, 0.5, 0.5]], "relaxed_in": "r²SCAN", "starting_structure": "a calculated one from the Alexandria database"}, "ground_state": {"method": "r²SCAN", "program": "dft", "energy_above_hull_meV_per_atom": 9, "magnetic_order": "ferromagnetic"}, "notes_on_the_results": {"notes": ["Spin–orbit coupling is added to the collinear state by second variation. In r²SCAN the spin moments within atomic spheres are Sc −0.08, Ni1 0.46, Ni2 0.51, Pt1 0.08, Pt2 0.10, Pt3 0.08 μB.", "The easiest direction is c. Spins along b cost 0.0174 meV per magnetic atom more, and along a, the hardest, 0.1601. The barrier between the first two is K = 0.074 MJ/m³, to within about 0.027 from the k-points and how they are summed.", "In meV per magnetic atom, the energy along b less that along c is made of +0.0167 from spin–orbit coupling in second variation with smearing, +0.0005 from removing the smearing and +0.0002 from the dipolar fields between the atoms (without a sample's shape). Half the change in each element's spin–orbit energy is Sc −0.0035, Ni +0.0466, Pt −0.0315. That splits what two elements cause together equally between them, and would add up to the first part if second order were exact.", "Orbital moments are means over a site's atoms, projected on orthogonalised (Löwdin) atomic orbitals, in second variation, and positive where parallel to the atom's spin.", "The anisotropy field 2|K|/M would be 1.41 T and the hardness 2.31, but no field, magnetic hardness or energy product is given as a value where μ₀M is under 0.2 T.", "The dipolar part is summed over the spin density of the run without spin–orbit coupling. It leaves out each atom's field on itself, taking an atom to be all the points that lie nearest to it. With touching spheres as the atoms, it would be +0.0003 meV per magnetic atom, in place of +0.0002.", "In its projected form, r²SCAN sees the spin density only along the direction that is being tested, so a tilt of the spins away from that direction has no exchange field.", "The finest k-mesh has 13,230 points. The directions' energies are summed on it by tetrahedra, which have no smearing but converge more slowly with the k-mesh. The density, the spin and orbital moments and the elements' shares have a Gaussian smearing of 0.1 eV. The PAW data and the cutoff, of 627 eV, are the defaults of the DFT code.", "The remaining notes are on the crystal's structure and ground state.", "Another structure of this formula, one built by analogy with a form of Sc₂Rh₃Pt₃, in space group Pmmm too but with its atoms arranged differently, lies 6 meV per atom below the crystal."]}, "run_times": {"this_property": ["r²SCAN single point (8 atoms, 490 k-points, spin-polarised): 20 s on 8 vCPUs (Intel Xeon).", "NumPy and SciPy, dipolar sum over the spin density: 2 s on 8 vCPUs (Intel Xeon).", "r²SCAN single point with force-theorem magnetic anisotropy, continued from the converged state, 2 runs (8 atoms, 490 k-points, spin-polarised): 5.1 min (3,920-point k-mesh for the non-self-consistent bands) and 8.8 min (13,230-point k-mesh for the non-self-consistent bands) on 8 vCPUs (Intel Xeon).", "Together these used 1.9 vCPU-hours."]}}